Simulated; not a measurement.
{"property": "how strain changes a hop's barrier", "host": "fcc Pt", "formula": "Pt", "defect": "Sn on a site of Pt paired with a vacancy of Pt", "symbol": "Sn_Pt–v_Pt", "method": "Plane-wave PAW DFT, in a supercell of 108 sites with 4×4×4 k-points, Methfessel–Paxton smearing of 0.2 eV and the defect's own symmetry, at 0 K and without vibrations, dispersion or spin–orbit coupling. The starts are the lowest form and the highest saddle of the lowest path for long-range travel that a search with elastic bands had found in r²SCAN, without strain and with an older build. That path keeps the vacancy within 4.0 Å of the guest. PBEsol relaxed the atoms to 0.005 eV/Å without strain, and to 0.01 at each strain of the series. The saddle, to twice those forces, came from a minimum-mode search on 2×2×2 k-points that tested its curvature and order once but not its ends, and was mostly followed by relaxations across that mode and our own Newton steps along it. r²SCAN and RPBE each moved the atoms again, without strain. Each method has its own lattice and elastic constants, and its cutoff's middle is 390 eV in PBEsol, 570 eV in r²SCAN and 390 eV in RPBE. Each relaxed cell was searched for lower electronic states of that symmetry. A strained one starts from the unstrained structure and magnetic order, so another form may come lower under strain. Dipoles come from the stress less the perfect supercell's, averaged over the defect's own symmetry.", "known_error": "This kind missed its check against measurements. The main methods missed five measured migration volumes, all small and four of them in metals, by 93% of their mean size on average, and one in its sign. PBEsol came within 15% on average of ten activation volumes of diffusion in Cu, Ag, Au and Al, but those are mostly the vacancy's formation. Five interstitials' anisotropies at rest in bcc metals came within 4% on average, though four were measured only as one range. No compound or saddle's anisotropy was checked. The k-mesh suits the barrier and the migration volume, in which its error mostly cancels, but is coarse for each state's own relaxation volume and dipole. ", "definitions": "Strain and stress are positive in tension. The conventional cell's a lies along x and its b in the plane of x and y, and tensors are listed as xx, yy, zz, yz, xz and xy. The elastic dipole is minus the formation energy's slope in the strain, with the atoms' chemical potentials fixed. The relaxation volume is that energy's slope in the pressure, where 1 Å³ is 6.24 meV/GPa. It's the crystal's change of volume at a fixed number of sites. An atom's listed neighbours are only its nearest, and may leave out bonds that are over about a tenth longer. So these volumes and the series leave out the new site that a vacancy's atom may take elsewhere, which its formation volume and enthalpy would include. The barrier is the saddle's energy over the lowest form's, which needn't lie beside it, and leaves out the defect's formation. The migration dipole is the saddle's less the mean over the lowest form's orientations, and a positive migration volume means that pressure raises the barrier. Under biaxial strain the crystal is a film on the named plane with a free face, and under uniaxial stress a bar along the named direction with free sides, both by linear elasticity. Slopes are for the printed orientation under each equivalent plane or direction. The series takes at each sign the one that lowers the energy most, as if the defect could turn, and does so for the form and the saddle separately, so it gives the easiest copy of this hop, which needn't be enough for long-range travel. The barrier's slopes hold only while a strain splits the lowest form's orientations by less than kT.", "notes": ["r²SCAN has no value for the lowest form, since the perfect supercell fell into another electronic state.", "r²SCAN has no value for the saddle, since the perfect supercell fell into another electronic state."], "host_crystal": {"space_group": "Fm-3m", "a_b_c_Å": {"PBEsol": [3.918, 3.918, 3.918], "r²SCAN": [3.94, 3.94, 3.94], "RPBE": [3.992, 3.992, 3.992]}, "volume_per_atom_Å3": {"PBEsol": 15.03, "r²SCAN": 15.29, "RPBE": 15.91}, "bulk_modulus_GPa": {"PBEsol": 288, "r²SCAN": 272, "RPBE": 231}, "elastic_constants_in_PBEsol_GPa": {"C11": 359, "C12": 253, "C44": 76}}, "lowest_form": {"structure_in_PBEsol": {"point_group_within_0.04_Å": "mm2", "in_words": "One Sn has 11 Pt at 2.70 to 2.87 Å, and lies on a site of Pt, which in the perfect crystal has 12 neighbours at a mean 2.77 Å. A site of Pt, which in the perfect crystal has 12 neighbours at a mean 2.77 Å, is empty, with 1 Sn at 2.63 Å and 11 Pt at 2.68 to 2.74 Å from its middle.", "nearest_atoms_Å": ["Sn -0.93 -0.93 0.00", "Pt 2.83 2.83 0.00", "Pt 0.94 -1.00 1.95", "Pt -1.00 0.94 1.95", "Pt 0.94 -1.00 -1.95", "Pt -1.00 0.94 -1.95", "Pt -0.98 2.85 0.00", "Pt 0.92 2.83 1.92", "Pt 2.85 -0.98 0.00", "Pt 2.83 0.92 1.92", "Pt 0.92 2.83 -1.92", "Pt 2.83 0.92 -1.92", "Pt -2.99 0.94 0.00", "Pt 0.94 -2.99 0.00", "Pt -2.98 -1.01 1.96", "Pt -1.01 -2.98 1.96", "Pt -2.98 -1.01 -1.96", "Pt -1.01 -2.98 -1.96", "Pt -2.96 -2.96 0.00"]}, "Bader_charges_and_volumes_in_PBEsol": "Sn +1.21 e and 13.5 Å³", "elastic_dipole_eV": {"PBEsol": [-5.2, -5.2, -4.1, 0.0, 0.0, -1.3], "RPBE": [-4.0, -4.0, -3.1, 0.0, 0.0, -1.1]}, "relaxation_volume_Å3": {"PBEsol": -2.7, "RPBE": -2.6}}, "saddle": {"structure_in_PBEsol": {"point_group_within_0.04_Å": "m", "in_words": "One Sn has 12 Pt at 2.69 to 2.90 Å, and lies 0.18 Å from a site of Pt, which in the perfect crystal has 12 neighbours at a mean 2.77 Å. One Pt lies between the sites, with 4 Pt at 2.54 to 2.57 Å. A site of Pt, which in the perfect crystal has 12 neighbours at a mean 2.77 Å, is empty, with 10 Pt at 2.58 to 2.92 Å and 1 Sn at 2.59 Å from its middle. A site of Pt, which in the perfect crystal has 12 neighbours at a mean 2.77 Å, is empty, with 7 Pt at 2.58 to 2.72 Å and 4 Pt at 2.89 to 2.92 Å from its middle.", "nearest_atoms_Å": ["Sn -2.09 -0.65 0.00", "Pt 0.67 0.25 0.00", "Pt 1.71 1.18 2.12", "Pt 1.71 1.18 -2.12", "Pt -0.27 -0.78 2.16", "Pt -0.27 -0.78 -2.16", "Pt -0.17 -2.55 0.00", "Pt 1.59 2.97 0.00", "Pt 3.54 1.10 0.00", "Pt -2.14 3.06 0.00", "Pt 3.56 -2.65 0.00", "Pt -2.18 1.17 1.98", "Pt -2.18 1.17 -1.98", "Pt -0.26 3.07 1.96", "Pt -0.26 3.07 -1.96", "Pt 3.59 -0.77 1.95", "Pt 3.59 -0.77 -1.95", "Pt 1.68 -2.67 1.95", "Pt 1.68 -2.67 -1.95", "Pt -4.17 1.17 0.00"]}, "Bader_charges_and_volumes_in_PBEsol": "Sn +1.22 e and 13.1 Å³; Pt -0.04 e and 17.9 Å³", "elastic_dipole_eV": {"PBEsol": [-2.9, -4.9, 6.9, 0.0, 0.0, -2.0], "RPBE": [-1.6, -3.3, 6.2, 0.0, 0.0, -1.8]}, "relaxation_volume_Å3": {"PBEsol": -0.2, "RPBE": 0.3}}, "hop": {"largest_moves_between_its_ends": "Pt by (-1.9, 1.9, 0.0) Å", "barrier_eV": {"PBEsol": 1.45, "RPBE": 1.2}, "migration_dipole_eV": {"PBEsol": [1.9, 0.0, 11.7, 0.0, 0.0, -2.0], "RPBE": [2.1, 0.4, 9.9, 0.0, 0.0, -1.8]}, "migration_volume_Å3": {"PBEsol": 2.5, "RPBE": 2.9}, "slopes_of_the_barrier": {"meV_per_%_of_biaxial_strain": {"(1 1 1), (1 1 -1)": {"PBEsol": -65, "RPBE": -58}, "(1 -1 -1), (1 -1 1)": {"PBEsol": -6, "RPBE": -3}}, "meV_per_%_of_strain_under_uniaxial_stress": {"[1 0 0]": {"PBEsol": 29, "RPBE": 22}, "[0 1 0]": {"PBEsol": 57, "RPBE": 46}, "[0 0 1]": {"PBEsol": -110, "RPBE": -89}}}, "classical_rates_with_an_assumed_prefactor_of_1e13_per_s": {"at_400_°C": {"log10_of_hops_per_s": {"PBEsol": 2.2, "RPBE": 4.0}, "factor_at_1_GPa_of_pressure": {"PBEsol": 0.76, "RPBE": 0.73}, "range_of_the_methods_in_decades": 1.8}}}, "agreement_of_the_methods": "Each of the defect's volumes and slopes has 2 methods. Of the 6 that aren't close to zero, they agree on every sign, and their range is a median 15% of the largest size.", "series_in_PBEsol": {"hydrostatic_pressure": {"volume_change_%": [-1.5, 0.0, 1.5], "pressure_GPa": [4.5, 0.0, -4.13], "lowest_form": {"mean_distance_from_Sn_to_its_11_nearest_Pt_Å": [2.764, 2.78, 2.795], "mean_distance_from_an_empty_site_of_Pt_to_its_neighbours_Å": [2.691, 2.707, 2.723]}, "saddle": {"mean_distance_from_Sn_to_its_12_nearest_Pt_Å": [2.793, 2.809, 2.824], "mean_distance_from_an_empty_site_of_Pt_to_its_neighbours_less_any_that_has_left_its_site_Å": [2.747, 2.761, 2.777]}, "barrier_eV": [1.518, 1.448, 1.381]}, "biaxial_strain_on_(1 1 1)_unless_another_is_named": {"strain_%": [-2.0, -1.0, 0.0, 1.0, 2.0], "stress_GPa": [-8.05, -3.65, 0.0, 3.17, 6.1], "volume_change_per_unit_strain": 0.78, "lowest_form": {"plane": ["(1 -1 -1)", "(1 -1 -1)", null, "(1 1 1)", "(1 1 1)"], "mean_distance_from_Sn_to_its_11_nearest_Pt_Å": [2.768, 2.773, 2.78, 2.79, 2.803], "mean_distance_from_an_empty_site_of_Pt_to_its_neighbours_Å": [2.69, 2.698, 2.707, 2.715, 2.723]}, "saddle": {"plane": ["(1 -1 -1)", "(1 -1 -1)", null, "(1 1 1)", "(1 1 1)"], "mean_distance_from_Sn_to_its_12_nearest_Pt_Å": [2.796, 2.802, 2.809, 2.818, 2.827], "mean_distance_from_an_empty_site_of_Pt_to_its_neighbours_less_any_that_has_left_its_site_Å": [2.744, 2.752, 2.761, 2.768, 2.775]}, "barrier_eV": [1.431, 1.46, 1.448, 1.4, 1.343]}, "uniaxial_stress_along_[1 0 0]_unless_another_is_named": {"strain_%": [-1.0, 0.0, 1.0], "stress_GPa": [-1.44, 0.0, 1.56], "volume_change_per_unit_strain": 0.17, "lowest_form": {"direction": ["[1 0 0]", null, "[0 0 1]"], "mean_distance_from_Sn_to_its_11_nearest_Pt_Å": [2.779, 2.78, 2.784], "mean_distance_from_an_empty_site_of_Pt_to_its_neighbours_Å": [2.705, 2.707, 2.709]}, "saddle": {"direction": ["[0 1 0]", null, "[0 0 1]"], "mean_distance_from_Sn_to_its_12_nearest_Pt_Å": [2.809, 2.809, 2.811], "mean_distance_from_an_empty_site_of_Pt_to_its_neighbours_less_any_that_has_left_its_site_Å": [2.76, 2.761, 2.763]}, "barrier_eV": [1.395, 1.448, 1.347]}}, "run_times": ["PBEsol relaxation and search for lower states of the perfect supercell, in the DFT code (108 atoms): 98 s on 32 vCPUs (AMD EPYC).", "PBEsol relaxation and search for lower states, in the DFT code (107 atoms): 308 s on 32 vCPUs (Intel Xeon).", "PBEsol relaxations and searches for lower states under strain of the perfect supercell, in the DFT code, 6 runs (108 atoms): 255 to 573 s each on 32 vCPUs (AMD EPYC, AMD EPYC 9755).", "PBEsol relaxations and searches for lower states under strain, in the DFT code, 3 runs (107 atoms): 483 to 1,599 s each on 32 vCPUs (AMD EPYC).", "PBEsol saddle search, in the DFT code (107 atoms): 1,178 s on 32 vCPUs (Intel Xeon).", "PBEsol saddle search and search for lower states, in the DFT code (107 atoms): 791 s on 32 vCPUs (Intel Xeon).", "PBEsol saddle searches and searches for lower states under strain, in the DFT code, 3 runs (107 atoms): 641 to 2,533 s each on 32 vCPUs (AMD EPYC, Intel Xeon).", "PBEsol saddle searches and searches for lower states under strain, in the DFT code, in which at least one calculation stopped for want of memory (107 atoms): 642 s on 32 vCPUs (AMD EPYC).", "r²SCAN relaxation and search for lower states of the perfect supercell, in the DFT code (108 atoms): 297 s on 32 vCPUs (AMD EPYC).", "r²SCAN relaxation and search for lower states, in the DFT code (107 atoms): 2,855 s on 32 vCPUs (Intel Xeon).", "r²SCAN saddle search and search for lower states, in the DFT code (107 atoms): 7,984 s on 32 vCPUs (Intel Xeon).", "RPBE relaxation and search for lower states of the perfect supercell, in the DFT code (108 atoms): 120 s on 32 vCPUs (AMD EPYC).", "RPBE relaxation and search for lower states, in the DFT code (107 atoms): 1,466 s on 32 vCPUs (Intel Xeon).", "RPBE saddle search and search for lower states, in the DFT code (107 atoms): 1,122 s on 32 vCPUs (Intel Xeon)."]}